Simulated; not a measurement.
{"fragment": "cyclo[CH2CH2CH2CH2CH2]", "formula": "C5H10", "face": "NbSi₂(10-12)", "about": "Part of a network of reactions for the thermal atomic layer deposition of NbSi2 on itself. The slab was cut from the crystal at rev-vdW-DF2's lattice (a = 4.810, c = 6.607 Å), and is 7.6 Å thick, with its lowest 52% of atoms held and Si outermost. In rev-vdW-DF2 it had the lowest surface energy, by only 1 to 3%, of 24 endings of 6 low-index faces that aren't polar, each in its smallest cell, at chemical potentials midway between those of the film's equilibria with its two neighbouring solids. In rev-vdW-DF2's tests of this slab with Cl, CO and an adatom, a finer k-mesh than the energies' moved an energy of adsorption by up to 0.006 eV (0.5%), a wider cell (where the site was the same) by 0.01 eV (1.0%), and more held layers by 0.03 eV (2.5%), where the percentages are of those energies' mean size.", "method": "Plane-wave PAW DFT. rev-vdW-DF2 made the structures and vibrations, from starts that learned potentials proposed, and r²SCAN+rVV10, optB88-vdW and RPBE are single points on those structures. optB88-vdW is close kin to rev-vdW-DF2, so their agreement shows little, and RPBE has no dispersion, so it binds large fragments too weakly. A star marks what is adsorbed. Each fragment is alone in its cell on a clean face, where a film that grows is crowded and rough. Energies are electronic, with no zero-point energy unless they say so. The slab is Nb27Si60, with its lowest 45 atoms held, in a cell of 1.53 nm² by 25 Å, with a dipole correction. Its k-mesh is 2×2 shifted for structures and 3×3 shifted for energies, which are extrapolated from a Gaussian smearing of 0.2 eV. Each energy had a search for lower electronic states. rev-vdW-DF2's also tested for a magnet, and the other methods have spin only where it found one. Free molecules and solids were relaxed in rev-vdW-DF2 too, in cells and meshes of their own, and each method has one cutoff for them and the slab. Atoms count as bonded within 1.22 times the sum of their covalent radii plus 0.1 Å, and hollows of different stacking aren't told apart. Wavenumbers are with the slab held still, so by the reduced mass the stretch of a bond to one of its atoms is too low, by up to about half where that atom is much the lighter.", "search": "The learned potential PET-MAD relaxed 112 starts, which were made by docking it at random sites. It then tried 96 changes to the lowest. Another learned potential relaxed 144 more starts. DFT relaxed 5 of the proposed structures.", "known_errors": ["Against 9 binding energies of H, O and small molecules on Ru, Rh and Ir, derived from measurements, the mean absolute error was 0.33 eV (29% of the mean size) in rev-vdW-DF2, 0.49 (43%) in r²SCAN+rVV10, 0.33 (29%) in optB88-vdW and 0.29 (25%) in RPBE. In rev-vdW-DF2, all of them were too strong. RPBE's error is mostly that of NH₃ and two alkanes, which it binds too weakly or not at all. In rev-vdW-DF2, 7 differences between them of over 0.2 eV (0.61 on average) were 25% off, and 100% had the right sign. So rev-vdW-DF2 missed our pass mark (0.2 eV and 25%, with differences under 50% off and 85% right in sign). Trends between faces are barely tested. No measured case had a halogen, a precursor or a large ligand, or was on Mo or a compound.", "A random 75 early fragments were searched again, about three times as hard and from another seed. In rev-vdW-DF2 that found a state over 0.1 eV lower (3% of a mean formation energy) in 6 of them, by at most 0.8 eV. The larger ones among them had had about 50 to 65 starts on PET-MAD, where later ones have 112."], "adsorption_energy_eV": {"reaction": "cyclo[CH2CH2CH2CH2CH2](g) → cyclo[CH2CH2CH2CH2CH2]*", "rev-vdW-DF2": -0.43, "r²SCAN+rVV10": -0.44, "optB88-vdW": -0.53, "RPBE": 0.23, "range": "0.76 eV, 187% of their mean size (0.10 eV without RPBE)", "signs": "differ, but only by RPBE's"}, "formation_energy_eV": {"reaction": "5 CH4(g) → cyclo[CH2CH2CH2CH2CH2]* + 5 H2(g)", "rev-vdW-DF2": 3.02, "r²SCAN+rVV10": 3.49, "optB88-vdW": 2.95, "RPBE": 4.34, "range": "1.39 eV, 40% of their mean size (0.54 eV without RPBE)", "signs": "agree"}, "desorption": {"about": "Whole, by detailed balance with an ideal gas, assuming that every collision sticks with no barrier, on 15 sites a nm². It may react sooner. The adsorbate's atoms vibrate harmonically on a rigid slab, with imaginary modes and those under 50 cm⁻¹ raised to that, which understates the entropy of what is loosely bound.", "°C": [200, 300, 400], "rev-vdW-DF2_zero_point_change_on_adsorbing_eV": -0.0, "free_energy_of_adsorption_at_10_Pa_eV": {"rev-vdW-DF2": [0.71, 0.93, 1.16], "r²SCAN+rVV10": [0.71, 0.93, 1.16], "optB88-vdW": [0.61, 0.84, 1.07]}, "log10_rate_constant_per_s": {"rev-vdW-DF2": [11.5, 12.2, 12.6], "r²SCAN+rVV10": [11.5, 12.1, 12.6], "optB88-vdW": [10.5, 11.3, 11.9], "range": [1.0, 0.9, 0.7]}, "unbound_at_this_structure_or_too_weakly_bound_for_a_rate_in": ["RPBE"]}, "in_rev-vdW-DF2": {"bonded": "no bond to the slab", "bonds_to_the_slab_Å": "none, and the nearest contact is 2.90 Å", "own_bonds_Å": {"C1–C4": 1.55, "C4–C7": 1.54, "C7–C10": 1.53, "C1–C13": 1.55, "C10–C13": 1.54}, "bader_charge_e": -0.06, "bader_charges_e": {"C1": 0.03, "C4": 0.03, "C7": 0.04, "C10": 0.04, "C13": 0.03}, "work_function_eV": {"clean": 4.98, "with_it": 4.86}, "largest_move_of_a_slab_atom_Å": 0.02, "wavenumbers_cm-1": "29 36 55 57 71 74 85 260 531 602 738 796 842 872 886 893 936 968 1017 1029 1137 1158 1180 1190 1235 1261 1268 1283 1296 1300 1417 1427 1431 1434 1454 2851 2888 2913 2930 2933 2962 2973 2977 2982 2992", "poses_and_their_eV_above_it_on_the_structures_mesh": [["no bond to the slab", 0.0], ["no bond to the slab", 0.03]], "structure_Å": "C1 0.00 0.00 2.88; H2 -0.58 -0.54 3.64; H3 -0.50 -0.19 1.92; C4 0.06 1.52 3.19; H5 -0.22 1.70 4.24; H6 -0.63 2.11 2.57; C7 1.53 1.91 2.98; H8 1.82 2.82 3.53; H9 1.72 2.09 1.91; C10 2.30 0.66 3.42; H11 3.35 0.65 3.07; H12 2.32 0.60 4.52; C13 1.47 -0.49 2.84; H14 1.77 -0.65 1.78; H15 1.62 -1.45 3.36"}, "run_times": ["a search for a fragment's poses with the learned potential PET-MAD (102 atoms): 684 s on 16 vCPUs (AMD EPYC).", "relaxations with a learned potential, and not DFT (102 atoms): 28 s on one shared H100.", "rev-vdW-DF2 relaxation of a slab, 6 runs (87 to 102 atoms): 33 to 757 s each on 16 vCPUs (AMD EPYC, Intel Xeon).", "rev-vdW-DF2 single point on a slab, with a search for lower electronic states, 3 runs (87 to 102 atoms): 16 to 208 s each on 16 vCPUs (AMD EPYC).", "r²SCAN+rVV10 single point on a slab, with a search for lower electronic states, 2 runs (87 to 102 atoms): 89 to 147 s each on 16 vCPUs (AMD EPYC).", "optB88-vdW single point on a slab, with a search for lower electronic states, 2 runs (87 to 102 atoms): 48 to 52 s each on 16 vCPUs (AMD EPYC).", "RPBE single point on a slab, with a search for lower electronic states, 2 runs (87 to 102 atoms): 24 to 66 s each on 16 vCPUs (AMD EPYC).", "rev-vdW-DF2 force constants of an adsorbate by finite differences in the DFT code, 3 runs (102 atoms): 546 to 1,689 s each on 16 vCPUs (Intel Xeon)."]}